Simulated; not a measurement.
{"step": "NHNH* → 2 NH*", "face": "Ir(211)", "about": "Part of a network of reactions for the thermal atomic layer deposition of Ir on itself. The slab was cut from the crystal at rev-vdW-DF2's lattice (a = 3.859 Å), and is 8.5 Å thick, with its lowest 50% of atoms held. It has (111) terraces three atoms wide, between (100) steps. In rev-vdW-DF2's tests of this slab with Cl, CO and an adatom, a finer k-mesh than the energies' moved an energy of adsorption by up to 0.008 eV (0.4%), a wider cell (where the site was the same) by 0.009 eV (0.5%), and more held layers by 0.02 eV (1.2%), where the percentages are of those energies' mean size.", "method": "Plane-wave PAW DFT in our DFT code. rev-vdW-DF2 made the structures and vibrations, from starts that learned potentials proposed, and r²SCAN+rVV10, optB88-vdW and RPBE are single points on those structures. optB88-vdW is close kin to rev-vdW-DF2, so their agreement shows little, and RPBE has no dispersion, so it binds large fragments too weakly. A star marks what is adsorbed. Each fragment is alone in its cell on a clean face, where a film that grows is crowded and rough. Energies are electronic, with no zero-point energy unless they say so. The slab is Ir72, with its lowest 36 atoms held, in a cell of 1.09 nm² by 25 Å, with a dipole correction. Its k-mesh is 2×2 shifted for structures and 3×3 shifted for energies, which are extrapolated from a Gaussian smearing of 0.2 eV. Each energy had a search for lower electronic states. rev-vdW-DF2's also tested for a magnet, and the other methods have spin only where it found one. Wavenumbers are with the slab held still, so by the reduced mass the stretch of a bond to one of its atoms is too low, by up to about half where that atom is much the lighter. Reactants and products are each at their lowest found, and apart, from runs that aren't among those timed here. Free molecules and solids were relaxed in rev-vdW-DF2 too, in cells and meshes of their own, and each method has one cutoff for them and the slab. Atoms count as bonded within 1.22 times the sum of their covalent radii plus 0.1 Å, and hollows of different stacking aren't told apart.", "search": "The learned potential PET-MAD began 18 scans and 40 guesses with the bonds half made, and refined the lowest, which it also tried at 24 other places. Another learned potential climbed from 32 copies of the lowest tops. DFT tried 1 of the lowest paths, and a lower one may exist. Moves between sites and conformers are taken to be faster than the step. One calculator jumped between all these structures, which is the likely cause of any warning on its trajectory's energy.", "known_errors": ["Against 15 barriers of small molecules on Ru, Rh, Ir and NiAl, derived from measurements (three are those of functionals that match molecular beams, one of them RPBE), the mean absolute error was 0.41 eV (46% of the mean size) in rev-vdW-DF2, 0.50 (55%) in r²SCAN+rVV10, 0.35 (39%) in optB88-vdW and 0.16 (18%) in RPBE. On average rev-vdW-DF2 put the 7 from the gas 0.56 eV (77%) too low, the 5 splittings on the surface 0.29 eV (31%) too low and the 3 recombinations 0.28 eV (22%) too high. In rev-vdW-DF2, 29 differences between them of over 0.2 eV (0.87 on average) were 58% off, and 86% had the right sign. So rev-vdW-DF2 missed our pass mark (0.2 eV and 25%, with differences under 50% off and 85% right in sign). RPBE met it. Trends between faces are barely tested. No measured case had a halogen, a precursor or a large ligand, or was on Mo or a silicide.", "A random 162 steps were searched again on PET-MAD alone, about three times as hard and from another seed. In rev-vdW-DF2 its top was over 0.1 eV lower (about 14% of a typical barrier) in 24, and that much higher in 11. Only 10 of the lower ones were converged saddles that lead to the products, and those were at most 0.5 eV lower.", "As a test of the program alone, VASP made r²SCAN+rVV10 single points on the same structures for 1099 steps of smaller fragments without spin. Its barriers differed from our DFT code's by a mean 0.004 eV (0.6% of their mean size), and by at most 0.03."], "outcome": "The top is a saddle that was converged on DFT's forces, with a negative curvature along its mode. DFT relaxations from its two sides gave the structures before and after it. Those could stop at 0.05 eV/Å, so either may be a shelf and no true minimum.", "top_above_the_reactants_eV": {"rev-vdW-DF2": 1.04, "r²SCAN+rVV10": 0.97, "optB88-vdW": 1.1, "RPBE": 1.45, "range": "0.48 eV, 42% of their mean size (0.13 eV without RPBE)"}, "top_above_the_free_molecule_eV": {"rev-vdW-DF2": -1.99, "r²SCAN+rVV10": -2.32, "optB88-vdW": -1.86, "RPBE": -0.87, "range": "1.45 eV, 82% of their mean size (0.46 eV without RPBE)", "signs": "agree"}, "reaction_energy_eV": {"rev-vdW-DF2": -1.06, "r²SCAN+rVV10": -1.17, "optB88-vdW": -1.07, "RPBE": -1.03, "range": "0.14 eV, 13% of their mean size (0.11 eV without RPBE)", "signs": "agree"}, "rates": {"about": "By transition-state theory, at kT/h over the highest in free energy of the top and the two sides, with no tunnelling, diffusion or count of equivalent paths. Where two fragments meet, a constant is per site, and is to be multiplied by both coverages. The adsorbate's atoms vibrate harmonically on a rigid slab, with imaginary modes and those under 50 cm⁻¹ raised to that, which understates the entropy of what is loosely bound.", "°C": [200, 300, 400], "forward": {"rev-vdW-DF2_zero_point_change_to_the_top_eV": -0.1, "rev-vdW-DF2_prefactor_over_the_top_at_300_°C_per_s": "3.1e+12", "log10_rate_constant_per_s": {"rev-vdW-DF2": [2.4, 4.2, 5.4], "r²SCAN+rVV10": [3.1, 4.8, 6.0], "optB88-vdW": [1.8, 3.7, 5.0], "RPBE": [-1.9, 0.6, 2.4], "range": [5.0, 4.2, 3.6], "range_without_RPBE": [1.3, 1.1, 1.0]}}, "backward": {"rev-vdW-DF2_zero_point_change_to_the_top_eV": 0.01, "rev-vdW-DF2_prefactor_over_the_top_at_300_°C_per_s": "1.4e+12", "log10_rate_constant_per_s": {"rev-vdW-DF2": [-10.4, -6.5, -3.7], "r²SCAN+rVV10": [-10.8, -6.8, -4.0], "optB88-vdW": [-11.1, -7.1, -4.2], "RPBE": [-14.4, -9.8, -6.5], "range": [4.0, 3.3, 2.8], "range_without_RPBE": [0.7, 0.6, 0.5]}}, "from_the_gas": {"about": "Of an ideal gas that is trapped at every collision, and then either leaves or takes this step, on 15 sites a nm².", "collisions_per_site_and_s_at_10_Pa": [15000.0, 13000.0, 12000.0], "log10_chance_per_collision": {"rev-vdW-DF2": [0.0, 0.0, 0.0], "r²SCAN+rVV10": [0.0, 0.0, 0.0], "optB88-vdW": [0.0, 0.0, 0.0], "RPBE": [0.0, 0.0, 0.0], "range": [0.0, 0.0, 0.0], "range_without_RPBE": [0.0, 0.0, 0.0]}}}, "in_rev-vdW-DF2": {"apart": {"NHNH*": "N to 1 Ir (×2)", "NH*": "N to 2 Ir"}, "along_the_path": {"before": {"eV_against_the_top_on_the_structures_mesh": -0.64, "parting_N1–N3_Å": 1.44, "bonded": "N to 2 Ir (×2)"}, "top": {"eV_against_the_top_on_the_structures_mesh": 0.0, "parting_N1–N3_Å": 2.13, "bonded": "N to 2 Ir (×2)"}, "after": {"eV_against_the_top_on_the_structures_mesh": -0.31, "parting_N1–N3_Å": 3.19, "bonded": "N to 2 Ir (×2)"}}, "at_the_top": {"bonds_to_the_slab_Å": {"N1–Ir(s)": [1.96, 1.97], "N3–Ir(s)": [1.96, 1.97]}, "own_bonds_Å": {"N1–H2": 1.03, "N3–H4": 1.03}, "bader_charge_e": -0.79, "bader_charges_e": {"N1": -0.79, "H2": 0.4, "N3": -0.79, "H4": 0.4}, "work_function_eV": {"clean": 5.53, "with_it": 5.06}, "d_band_centre_of_the_bonded_atoms_when_clean_eV": -2.06, "largest_move_of_a_slab_atom_Å": 0.12, "wavenumbers_cm-1": "308i 276 455 462 480 498 597 640 824 843 3349 3350", "structure_Å": "N1 0.00 0.00 0.60; H2 0.11 0.57 1.44; N3 1.65 -1.35 0.60; H4 2.19 -1.13 1.44; Ir(s) 0.15 0.65 -1.26; Ir(s) -1.41 -1.24 0.03; Ir(s) 2.26 -1.07 -1.26; Ir(s) 0.72 -2.98 0.03"}}, "notes": ["No barrier was sought between the gas and its adsorbed state."], "run_times": ["a search for a fragment's poses with the learned potential PET-MAD (76 atoms): 120 s on 16 vCPUs (AMD EPYC).", "a search for a step's saddles with the learned potential PET-MAD (76 atoms): 498 s on 16 vCPUs (AMD EPYC).", "rev-vdW-DF2 search for a saddle and its ends in our DFT code, with the learned potential PET-MAD choosing the steps (76 atoms): 352 s on 16 vCPUs (AMD EPYC).", "rev-vdW-DF2 relaxation of a slab in our DFT code (72 atoms): 37 s on 16 vCPUs (AMD EPYC).", "rev-vdW-DF2 single point on a slab in our DFT code, with a search for lower electronic states, 3 runs (72 to 76 atoms): 23 to 314 s each on 16 vCPUs (AMD EPYC).", "r²SCAN+rVV10 single point on a slab in our DFT code, with a search for lower electronic states, 2 runs (72 to 76 atoms): 120 to 142 s each on 16 vCPUs (AMD EPYC).", "optB88-vdW single point on a slab in our DFT code, with a search for lower electronic states, 2 runs (72 to 76 atoms): 44 to 48 s each on 16 vCPUs (AMD EPYC).", "RPBE single point on a slab in our DFT code, with a search for lower electronic states, 2 runs (72 to 76 atoms): 37 to 40 s each on 16 vCPUs (AMD EPYC).", "searches for saddles and their ends with a learned potential, and not DFT (76 atoms): 17 s on one shared H100.", "rev-vdW-DF2 force constants of an adsorbate by finite differences in our DFT code (76 atoms): 349 s on 16 vCPUs (AMD EPYC)."]}